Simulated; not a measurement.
{"formula": "KEuGeS4", "space_group": "P2_1", "property": "formation and cohesive energy", "units": {"formation energy": "eV per atom", "cohesive energy": "eV per atom"}, "notes": ["The measured volume is a single paper's, mostly at room temperature, and other papers' can differ from it by 1 or 2%.", "These energies are for 0 K, without zero-point motion, and without spin–orbit coupling unless their method names it.", "The starting structure is a measured one from the Crystallography Open Database, with 14 atoms in the primitive cell.", "Each ground state has the lowest of a few collinear magnetic orders, which needn't be the real crystal's.", "A method without structure_from relaxed the crystal itself. Its time sums all of its runs on this crystal, with any search of magnetic orders. A method with structure_from starts from that ground state, whose runs its time leaves out, and so does one with relaxed_again_from, which then relaxes the crystal by its own method. Runs on elements and free atoms, which many crystals share, are mostly left out too. Machines differ, so like runs' times can differ severalfold. K-points are counted before symmetry."], "notes_on_several_methods": [{"methods": ["LDA", "BLYP", "PBE", "PBEsol", "revPBE", "RPBE", "BEEF-vdW", "optB86b-vdW", "optB88-vdW", "PBE+D3", "rev-vdW-DF2", "revPBE+D3", "rVV10", "vdW-DF-cx", "vdW-DF2", "vdW-DF3-opt2", "LAK", "r²SCAN", "r²SCAN+D3", "r²SCAN+D4", "r²SCAN+rVV10"], "note": "The ground state's runs didn't search the filling of the open d or f shell, so a state of lower energy, perhaps with a gap, may have been missed."}], "calculated": {"the local density approximation": [{"method": "LDA", "program": "our DFT code", "notes": ["Its PAW files were made for PBE, and in tests two programs' LDA formation energies typically differed by 0.01 eV per atom, and by 0.02 in oxides."], "values": {"formation energy": -1.178}, "volume_above_measured_percent": -8.1, "magnetic_order": "antiferromagnetic", "vCPU_hours": 8.8, "longest_run": "Our DFT code, LDA relaxation (28 atoms, 72 k-points, spin-polarised, 9 steps): 4.2 min on 16 vCPUs (AMD EPYC)", "notes_on_the_results": {"notes": ["Its relaxed structure has space group P2_1/m."]}}], "GGAs": [{"method": "BLYP", "program": "our DFT code", "values": {"formation energy": -1.162}, "volume_above_measured_percent": 16.7, "magnetic_order": "ferromagnetic, undecided", "vCPU_hours": 4.7, "longest_run": "Our DFT code, BLYP relaxation (14 atoms, 96 k-points, spin-polarised, 8 steps): 2.3 min on 16 vCPUs (AMD EPYC)"}, {"method": "PBE", "program": "VASP 6.6.1", "values": {"formation energy": -1.123}, "volume_above_measured_percent": 7.8, "magnetic_order": "ferromagnetic, undecided"}, {"method": "PBE", "program": "our DFT code", "values": {"formation energy": -1.124}, "volume_above_measured_percent": 8.0, "magnetic_order": "ferromagnetic, undecided", "vCPU_hours": 5.7, "longest_run": "Our DFT code, PBE single point (56 atoms, 24 k-points, spin-polarised, light settings): 2.7 min on 16 vCPUs (AMD EPYC)"}, {"method": "PBEsol", "program": "our DFT code", "values": {"formation energy": -1.147}, "volume_above_measured_percent": -0.1, "magnetic_order": "ferromagnetic, undecided", "vCPU_hours": 121, "longest_run": "Our DFT code, PBEsol relaxation (56 atoms, 32 k-points, spin-polarised, 9 steps): 1.8 h on 32 vCPUs (AMD EPYC)"}, {"method": "PBEsol", "program": "VASP 6.6.1", "values": {"formation energy": -1.147}, "volume_above_measured_percent": -0.1, "magnetic_order": "ferromagnetic, undecided"}, {"method": "revPBE", "program": "our DFT code", "values": {"formation energy": -1.078}, "volume_above_measured_percent": 15.0, "magnetic_order": "ferromagnetic, undecided", "vCPU_hours": 5.3, "longest_run": "Our DFT code, revPBE relaxation (14 atoms, 96 k-points, spin-polarised, 8 steps): 3.3 min on 16 vCPUs (AMD EPYC)"}, {"method": "RPBE", "program": "our DFT code", "values": {"formation energy": -1.074}, "volume_above_measured_percent": 16.6, "magnetic_order": "ferromagnetic, undecided", "vCPU_hours": 4.9, "longest_run": "Our DFT code, RPBE single point (56 atoms, 24 k-points, spin-polarised, light settings): 3.6 min on 16 vCPUs (AMD EPYC)"}], "GGAs with dispersion forces": [{"method": "BEEF-vdW", "program": "VASP 6.6.1", "values": {"formation energy": -1.142}, "volume_above_measured_percent": 9.4, "magnetic_order": "ferromagnetic, undecided"}, {"method": "optB86b-vdW", "program": "VASP 6.6.1", "values": {"formation energy": -1.202}, "volume_above_measured_percent": -0.4, "magnetic_order": "ferromagnetic, undecided"}, {"method": "optB88-vdW", "program": "VASP 6.6.1", "values": {"formation energy": -1.231}, "volume_above_measured_percent": 1.7, "magnetic_order": "ferromagnetic, undecided"}, {"method": "PBE+D3", "program": "our DFT code", "values": {"formation energy": -1.186}, "volume_above_measured_percent": -0.8, "magnetic_order": "ferromagnetic, undecided", "vCPU_hours": 138, "longest_run": "Our DFT code, PBE+D3 relaxation (56 atoms, 32 k-points, spin-polarised, 9 steps): 2.0 h on 32 vCPUs (AMD EPYC)"}, {"method": "rev-vdW-DF2", "program": "VASP 6.6.1", "values": {"formation energy": -1.189}, "volume_above_measured_percent": 0.6, "magnetic_order": "ferromagnetic, undecided"}, {"method": "revPBE+D3", "program": "our DFT code", "values": {"formation energy": -1.211}, "volume_above_measured_percent": -2.2, "magnetic_order": "ferromagnetic, undecided", "vCPU_hours": 4.4, "longest_run": "Our DFT code, revPBE+D3 relaxation (14 atoms, 96 k-points, spin-polarised, 8 steps): 3.1 min on 16 vCPUs (AMD EPYC)"}, {"method": "rVV10", "program": "VASP 6.6.1", "values": {"formation energy": -1.187}, "volume_above_measured_percent": 2.6, "magnetic_order": "ferromagnetic, undecided"}, {"method": "vdW-DF-cx", "program": "VASP 6.6.1", "values": {"formation energy": -1.194}, "volume_above_measured_percent": -0.6, "magnetic_order": "ferromagnetic, undecided"}, {"method": "vdW-DF2", "program": "VASP 6.6.1", "values": {"formation energy": -1.236}, "volume_above_measured_percent": 11.3, "magnetic_order": "ferromagnetic, undecided"}, {"method": "vdW-DF3-opt2", "program": "VASP 6.6.1", "values": {"formation energy": -1.191}, "volume_above_measured_percent": -1.0, "magnetic_order": "ferromagnetic, undecided"}], "meta-GGAs": [{"method": "LAK", "program": "VASP 6.6.1", "values": {"formation energy": -1.28}, "volume_above_measured_percent": 6.2, "magnetic_order": "ferromagnetic, undecided"}, {"method": "r²SCAN", "program": "our DFT code", "values": {"formation energy": -1.3, "cohesive energy": 3.98}, "volume_above_measured_percent": 4.6, "magnetic_order": "ferromagnetic, undecided", "vCPU_hours": 7.8, "longest_run": "Our DFT code, r²SCAN single point (28 atoms, 120 k-points, spin-polarised): 3.6 min on 16 vCPUs (AMD EPYC)"}, {"method": "r²SCAN", "program": "VASP 6.6.1", "values": {"formation energy": -1.307, "cohesive energy": 3.98}, "volume_above_measured_percent": 4.3, "magnetic_order": "ferromagnetic, undecided"}, {"method": "r²SCAN+D3", "program": "our DFT code", "values": {"formation energy": -1.322}, "volume_above_measured_percent": 0.9, "magnetic_order": "ferromagnetic, undecided", "vCPU_hours": 7.5, "longest_run": "Our DFT code, r²SCAN+D3 relaxation (14 atoms, 96 k-points, spin-polarised, 7 steps): 3.1 min on 16 vCPUs (AMD EPYC)"}, {"method": "r²SCAN+D4", "program": "our DFT code", "values": {"formation energy": -1.306}, "volume_above_measured_percent": 2.2, "magnetic_order": "ferromagnetic, undecided", "vCPU_hours": 7.0, "longest_run": "Our DFT code, r²SCAN+D4 single point (28 atoms, 48 k-points, spin-polarised, light settings): 3.3 min on 16 vCPUs (Intel Xeon)"}, {"method": "r²SCAN+rVV10", "program": "our DFT code", "values": {"formation energy": -1.314, "cohesive energy": 4.13}, "volume_above_measured_percent": 1.0, "magnetic_order": "ferromagnetic, undecided", "vCPU_hours": 11, "longest_run": "Our DFT code, r²SCAN+rVV10 single point with band energies (14 atoms, 240 k-points, bands at 176 k-points, spin-polarised): 7.7 min on 16 vCPUs (Intel Xeon)"}], "hybrid functionals": [{"method": "B3LYP", "program": "our DFT code", "values": {"formation energy": -1.238}, "volume_above_measured_percent": 11.9, "magnetic_order": "ferromagnetic, undecided", "vCPU_hours": 294, "longest_run": "Our DFT code, B3LYP relaxation (28 atoms, 18 k-points, spin-polarised, 8 steps): 2.2 h on 32 vCPUs (Intel Xeon)", "notes_on_the_results": {"notes": ["Its formation energy is from bcc K (space group Im-3m), distorted bcc Eu (space group Cmme, antiferromagnetic in the lowest state that our search found in B3LYP), Ge (space group Fd-3m) and orthorhombic S₈ (space group Fddd)."]}}, {"method": "HSE06", "program": "our DFT code", "values": {"formation energy": -1.2}, "volume_above_measured_percent": 5.3, "magnetic_order": "ferromagnetic, undecided", "vCPU_hours": 308, "longest_run": "Our DFT code, HSE06 relaxation (14 atoms, 36 k-points, spin-polarised, 6 steps): 2.1 h on 16 vCPUs (Intel Xeon)", "notes_on_the_results": {"notes": ["Its formation energy is from bcc K (space group Im-3m), distorted bcc Eu (space group Cmme, antiferromagnetic in the lowest state that our search found in HSE06), Ge (space group Fd-3m) and orthorhombic S₈ (space group Fddd)."]}}, {"method": "HSE06+D3", "program": "our DFT code", "values": {"formation energy": -1.289}, "volume_above_measured_percent": -3.9, "magnetic_order": "ferromagnetic, undecided", "vCPU_hours": 321, "longest_run": "Our DFT code, HSE06+D3 relaxation (28 atoms, 18 k-points, spin-polarised, 7 steps): 2.3 h on 32 vCPUs (Intel Xeon)", "notes_on_the_results": {"notes": ["Its formation energy is from bcc K (space group Im-3m), distorted bcc Eu (space group Cmme, antiferromagnetic in the lowest state that our search found in HSE06+D3), Ge (space group Fd-3m) and orthorhombic S₈ (space group Fddd)."]}}, {"method": "HSEsol", "program": "our DFT code", "values": {"formation energy": -1.228}, "volume_above_measured_percent": 0.6, "magnetic_order": "ferromagnetic, undecided", "vCPU_hours": 274, "longest_run": "Our DFT code, HSEsol relaxation (28 atoms, 18 k-points, spin-polarised, 6 steps): 2.1 h on 32 vCPUs (AMD EPYC)", "notes_on_the_results": {"notes": ["Its formation energy is from bcc K (space group Im-3m), distorted bcc Eu (space group Cmme, antiferromagnetic in the lowest state that our search found in HSEsol), Ge (space group Fd-3m) and orthorhombic S₈ (space group Fddd)."]}}, {"method": "PBE0", "program": "our DFT code", "values": {"formation energy": -1.213}, "volume_above_measured_percent": 5.0, "magnetic_order": "ferromagnetic, undecided", "vCPU_hours": 254, "longest_run": "Our DFT code, PBE0 relaxation (28 atoms, 18 k-points, spin-polarised, 6 steps): 1.9 h on 32 vCPUs (AMD EPYC)", "notes_on_the_results": {"notes": ["Its formation energy is from bcc K (space group Im-3m), distorted bcc Eu (space group Cmme, antiferromagnetic in the lowest state that our search found in PBE0), Ge (space group Fd-3m) and orthorhombic S₈ (space group Fddd)."]}}, {"method": "r²SCAN0", "program": "our DFT code", "values": {"formation energy": -1.326}, "volume_above_measured_percent": 2.7, "magnetic_order": "ferromagnetic, undecided", "vCPU_hours": 306, "longest_run": "Our DFT code, r²SCAN0 relaxation (14 atoms, 36 k-points, spin-polarised, 7 steps): 2.4 h on 16 vCPUs (Intel Xeon)", "notes_on_the_results": {"notes": ["Its formation energy is from bcc K (space group Im-3m), distorted bcc Eu (space group Cmme, antiferromagnetic in the lowest state that our search found in r²SCAN0), Ge (space group Fd-3m) and orthorhombic S₈ (space group Fddd)."]}}, {"method": "r²SCANh", "program": "our DFT code", "values": {"formation energy": -1.307}, "volume_above_measured_percent": 4.1, "magnetic_order": "ferromagnetic, undecided", "vCPU_hours": 273, "longest_run": "Our DFT code, r²SCANh relaxation (28 atoms, 18 k-points, spin-polarised, 4 steps): 2.0 h on 32 vCPUs (Intel Xeon)", "notes_on_the_results": {"notes": ["Its formation energy is from bcc K (space group Im-3m), distorted bcc Eu (space group Cmme, antiferromagnetic in the lowest state that our search found in r²SCANh), Ge (space group Fd-3m) and orthorhombic S₈ (space group Fddd)."]}}]}, "without_a_value": [{"methods": ["AM05 in VASP"], "why": "It ran, and gave no value of this that we count. Its report says: Elemental S couldn't be calculated in AM05, so there is no formation energy."}, {"methods": ["r²SCAN in ABINIT"], "why": "It gave no result. The electrons did not reach self-consistency."}, {"methods": ["SCAN in VASP"], "why": "Our set-up doesn't run it."}, {"methods": ["revTPSS in VASP"], "why": "Our set-up doesn't run it."}, {"methods": ["MS2 in VASP"], "why": "Our set-up doesn't run it."}, {"methods": ["r²SCAN-L in VASP"], "why": "Our set-up doesn't run it."}, {"methods": ["OFR2 in VASP"], "why": "Our set-up doesn't run it."}]}